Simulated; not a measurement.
{"formula": "Cu3Ge", "space_group": "Imm2", "property": "relaxed structure and formation energy", "method": {"name": "r²SCAN", "program": "dft", "known_error": "On alloys and other crystals with few anions or none in our tests, it missed measured formation enthalpies by 0.05 eV per atom and volumes by 1.5% on average. Its competing phases and elements may have used any of our builds. Put on one zero, their energies agreed within 0.13 meV per atom in nine of ten, but about one magnetic run in fifty ended in another state."}, "notes": ["A learned potential took the relaxation's first steps, and DFT finished it. No distortion of lower symmetry was looked for, except any that an order of spins or orbitals brings, so the crystal may be unstable against one.", "The hull is built from a list of measured and predicted phases of these elements, in the same method. Most of those were relaxed by a learned potential and then loosely by DFT, which in a few left the potential's cell as it was.", "In our tests the cohesive energies of 22 transition metals missed by 0.4 eV per atom on average, and a compound carries its elements' errors in proportion.", "The states at the Fermi level are averaged over about 0.1 eV.", "A label such as Cu1 counts that element's sites, in the structure's order.", "The formation energy is relative to fcc Cu and diamond Ge."], "structure": {"cell": {"a": 2.743, "b": 8.209, "c": 4.439}, "sites": [["Cu", "2a", 0, 0, 0], ["Cu", "4d", 0, 0.2521, 0.3333], ["Ge", "2b", 0, 0.5, 0.9926]], "relaxed_in": "r²SCAN", "before_relaxation": {"source": "a calculated one from the Alexandria database", "space_group": "Imm2", "cell": {"a": 2.825, "b": 8.29, "c": 4.456}, "sites": [["Cu", "2a", 0, 0, 0], ["Cu", "4d", 0, 0.2527, 0.3387], ["Ge", "2b", 0, 0.5, 0.9913]]}}, "values": {"formation_energy_eV_per_atom": 0.077, "energy_above_hull_meV_per_atom": 77, "cohesive_energy_eV_per_atom": 3.81, "band_gap_eV": 0.0, "states_at_fermi_level_per_eV_per_atom": 0.25, "unenhanced_sommerfeld_coefficient_mJ_per_K2_per_mol_of_atoms": 0.6, "density_g_per_cm3": 8.75, "volume_Å3_per_atom": 12.49, "magnetic_order": "none", "dimensions_of_bonding": 3, "is_polar": true, "nearest_neighbours_Å": {"Cu–Cu": 2.54, "Cu–Ge": 2.54}, "neighbours": {"Cu1": "8 Cu (2 at 2.54, 4 at 2.56 and 2 at 2.74 Å) and 4 Ge (2 at 2.58 and 2 at 2.64 Å) [anticuboctahedron]", "Cu2": "3 Ge (1 at 2.54 and 2 at 2.58 Å) and 9 Cu at 2.54 to 2.74 Å [anticuboctahedron]", "Ge": "10 Cu (2 at 2.54, 6 at 2.58 and 2 at 2.64 Å) and 2 Ge at 2.74 Å [anticuboctahedron]"}, "lowest_mixture_of_other_formulas": [{"formula": "Cu", "share_of_atoms": 0.75}, {"formula": "Ge", "share_of_atoms": 0.25}], "energy_above_that_mixture_meV_per_atom": 77}, "notes_on_the_results": {"notes": ["Another structure of this formula, one from the Materials Project in space group Pmmn, lies 62 meV per atom below the crystal. That structure has a formation energy of 0.015 eV per atom and 12.4 Å³ per atom, and is listed with 8 atoms in its primitive cell. On its own mesh of k-points, that structure's gap is zero in r²SCAN. The Materials Project or the COD lists a sample in that space group.", "No lower state came from starting with parallel spins."]}, "run_times": {"relaxation_and_ground_state": ["The learned potential PET-MAD, first guess at the structure, which DFT may not use (4 atoms): 16 s on 4 vCPUs (AMD EPYC).", "r²SCAN single point, 4 runs (4 atoms): from 6 s (192 k-points, spin-polarised) to 12 s (648 k-points, spin-polarised, light settings) on 4 vCPUs (AMD EPYC), summing to 36 s.", "r²SCAN relaxation (4 atoms, 784 k-points, 7 steps): 20 s on 4 vCPUs (AMD EPYC).", "r²SCAN relaxation (4 atoms, 4,096 k-points, 6 steps): 21 s on 16 vCPUs (AMD EPYC).", "r²SCAN single point with band energies (4 atoms, 960 k-points, bands at 598 k-points): 21 s on 4 vCPUs (AMD EPYC).", "Together these used 12 vCPU-minutes."]}}